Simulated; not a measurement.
{"formula": "CsOsF6", "space_group": "R-3", "property": "band gap", "method": {"name": "HSE06, without phonons or spin–orbit coupling", "program": "dft", "known_error": "In our one test on a magnet of a 4d or 5d metal HSE06's gap was about 2 eV wider than the measured one, and in 44 magnetic insulators of 3d metals it missed by 0.7 eV on average."}, "notes": ["Whether the gap is direct is judged in the zone of the magnetic cell, which is twice as large as the crystal's primitive cell and folds its bands.", "Excitations within a partly filled d shell can absorb light far below this gap.", "Spin–orbit coupling, which is left out, may change this gap.", "The remaining notes are on the crystal's structure and ground state.", "The magnetic orders were compared without spin–orbit coupling, which is strong on Os, and can change which is lowest.", "r²SCAN can choose the wrong magnetic order, or give one to a crystal that really has none."], "structure": {"cell": {"a": 7.851, "c": 8.005}, "sites": [["Cs", "3a", 0, 0, 0], ["Os", "3b", 0, 0, 0.5], ["F", "18f", 0.0495, 0.2148, 0.6387]], "relaxed_in": "r²SCAN", "starting_structure": "a calculated one, made by putting other elements into a structure from the Materials Project or the Crystallography Open Database and relaxing it with the learned potential PET-OMat"}, "values": {"band_gap_eV": 3.83, "gap_type": "direct", "least_direct_gap_eV": 3.83, "band_gap_with_spin_orbit_eV": null}, "ground_state": {"method": "r²SCAN", "program": "dft", "energy_above_hull_meV_per_atom": 0, "band_gap_eV": 2.28, "band_gap_with_spin_orbit_eV": 1.83, "magnetic_order": "antiferromagnetic"}, "notes_on_the_results": {"notes": ["HSE06 with spin–orbit coupling isn't set up here for magnets. The change that the coupling makes in r²SCAN would leave a gap of 3.38 eV, but what it does to this partly filled shell there needn't hold in HSE06."]}, "run_times": {"this_property": ["HSE06 single point with band energies (16 atoms, 3×3×3 k-mesh, bands at 3 k-points, spin-polarised): 15 s on 16 vCPUs (AMD EPYC 9R45)."]}}